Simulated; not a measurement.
{"formula": "PaSnS4", "space_group": "C2/m", "property": "relaxed structure and formation energy", "method": {"name": "r²SCAN+rVV10", "program": "dft", "known_error": "On compounds of Pa to Cm in our tests, with or without rVV10, it missed over 50 measured formation enthalpies by 0.07 to 0.08 eV per atom and 147 volumes by 2.2% on average. Its competing phases and elements may have used any of our builds. Put on one zero, their energies agreed within 0.13 meV per atom in nine of ten, but about one magnetic run in fifty ended in another state."}, "notes": ["The values with spin–orbit coupling rest on a further run, with no atom moved. All the others leave it out. With Pa to Cm we haven't tested the coupling's effect on the formation energy against measurement, and it can differ much between functionals and between programs.", "The hull is built from a list of measured and predicted phases of these elements, in the same method. Most of those were relaxed by a learned potential and then loosely by DFT, which in a few left the potential's cell as it was.", "In our tests the cohesive energies of Th to Cm missed by up to 1 eV per atom.", "The states at the Fermi level are averaged over about 0.1 eV.", "A label such as S1 counts that element's sites, in the structure's order.", "Our list of phases has no other structure of this formula, so none was compared.", "Few compounds of Pa have been made, so a missing competing phase is likelier than usual.", "Protactinium has no stable isotope, so this crystal is radioactive."], "structure": {"cell": {"a": 13.409, "b": 3.951, "c": 6.764, "beta": 119.65}, "sites": [["Pa", "2a", 0, 0, 0], ["Sn", "2d", 0, 0.5, 0.5], ["S", "4i", 0.1214, 0, 0.446], ["S", "4i", 0.3773, 0, 0.0398]], "relaxed_in": "r²SCAN+rVV10", "before_relaxation": {"source": "a calculated one from the Alexandria database", "space_group": "C2/m", "cell": {"a": 14.67, "b": 3.994, "c": 6.82, "beta": 117.61}, "sites": [["Pa", "2a", 0, 0, 0], ["Sn", "2d", 0, 0.5, 0.5], ["S", "4i", 0.1094, 0, 0.4343], ["S", "4i", 0.3899, 0, 0.0465]]}}, "values": {"formation_energy_eV_per_atom": -1.13, "energy_above_hull_meV_per_atom": 123, "cohesive_energy_eV_per_atom": 4.9, "band_gap_eV": 0.0, "states_at_fermi_level_per_eV_per_atom": 0.47, "unenhanced_sommerfeld_coefficient_mJ_per_K2_per_mol_of_atoms": 1.11, "density_g_per_cm3": 5.1, "volume_Å3_per_atom": 25.95, "magnetic_order": "none", "formation_energy_with_spin_orbit_eV_per_atom": -1.139, "band_gap_with_spin_orbit_eV": 0.0, "states_at_fermi_level_with_spin_orbit_per_eV_per_atom": 0.47, "dimensions_of_bonding": 2, "is_polar": false, "nearest_neighbours_Å": {"Pa–S": 2.63, "Sn–S": 2.7}, "neighbours": {"Pa": "6 S (2 at 2.63 and 4 at 2.67 Å) [PaS₆ octahedron, angles 84 to 96°]", "Sn": "6 S (4 at 2.70 and 2 at 2.71 Å) [SnS₆ octahedron, angles 85 to 95°]", "S1": "1 Pa at 2.63 Å and 2 Sn at 2.70 Å", "S2": "2 Pa at 2.67 Å and 1 Sn at 2.71 Å"}, "shortest_distances_of_other_pairs_Å": {"Pa–Sn": 3.92, "Pa–Pa": 3.95, "Sn–Sn": 3.95}, "lowest_mixture_of_other_formulas": [{"formula": "Pa2S5", "space_group": "C2/c", "share_of_atoms": 0.583, "formation_energy_eV_per_atom": -1.776, "structure_is_from": "Alexandria"}, {"formula": "Sn2S3", "space_group": "Pnma", "share_of_atoms": 0.417, "formation_energy_eV_per_atom": -0.523, "structure_is_from": "the Materials Project"}], "energy_above_that_mixture_meV_per_atom": 123}, "notes_on_the_results": {"notes": ["DFT reaches this structure both by itself and after a learned potential has taken the relaxation's first steps. No distortion of lower symmetry was looked for, except any that an order of spins or orbitals brings, so the crystal may be unstable against one.", "Through its 6 S, Pa shares edges with 2 Pa and 4 Sn. Through its 6 S, Sn shares edges with 4 Pa and 2 Sn.", "The strongest bonds, judged by their lengths, form layers, and the shortest contact between those is S–S at 3.72 Å.", "The formation energy is relative to tetragonal Pa, grey Sn and orthorhombic S₈.", "No lower state came from starting with parallel or opposed spins."]}, "run_times": {"relaxation_and_ground_state": ["The learned potential PET-MAD, first guess at the structure, which DFT may not use (6 atoms): 10 s on 4 vCPUs (AMD EPYC).", "r²SCAN+rVV10 single point, 7 runs (6 atoms): from 13 s (225 k-points, light settings) to 21 s (48 k-points, spin-polarised) on 4 vCPUs (Intel Xeon), summing to 1.9 min.", "r²SCAN+rVV10 single point, 6 runs (spin-polarised, light settings): from 3 s (6 atoms, 225 k-points) to 33 s (12 atoms, 144 k-points) on 16 vCPUs, summing to 62 s.", "r²SCAN+rVV10 relaxation, 3 runs (6 atoms): from 4 s (96 k-points, 6 steps) to 22 s (240 k-points, 8 steps) on 16 vCPUs, summing to 36 s.", "r²SCAN+rVV10 relaxation (6 atoms, 96 k-points, 5 steps): 29 s on 4 vCPUs (Intel Xeon).", "r²SCAN+rVV10 single point with band energies (6 atoms, 288 k-points, bands at 372 k-points): 11 s on 16 vCPUs (Intel Xeon).", "r²SCAN+rVV10 single point with density of states (6 atoms, 135 k-points, 1,080-point k-mesh for the density of states): 9 s on 16 vCPUs (Intel Xeon).", "r²SCAN+rVV10+SOC single point with density of states (6 atoms, 135 k-points, 1,080-point k-mesh for the density of states): 10 s on 16 vCPUs (AMD EPYC).", "Together these used 44 vCPU-minutes."]}}